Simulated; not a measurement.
{"formula": "Pd14AuSn", "space_group": "Amm2", "property": "electric field gradients and quadrupole couplings", "method": {"name": "r²SCAN", "program": "our DFT code", "known_error": "These runs use our DFT code's usual PAW data, as the ground state did."}, "notes": ["The gradients are for atoms at rest. Vzz is the tensor's principal value of largest size. A coupling is the size of eQVzz/h, for the isotope's tabulated quadrupole moment Q (Stone, IAEA, INDC(NDS)-0833, 2021). A site's number counts its element's sites in the structure's order.", "Spin–orbit coupling is left out, which can move the gradients at and beside Au and Sn. In our tests it moved some heavy elements' by next to nothing, and Bi's in Bi₂Se₃ by over half.", "The gradients are those of the magnetic state, whose order, uneven filling of the orbitals or slight distortion can give a site a gradient or an asymmetry that the structure's symmetry forbids. Where it makes a site's atoms differ, the largest is given. An NQR line leaves out the hyperfine field of that order, which would split it."], "caution": "Some of these results are doubtful; see the notes after them.", "values": {"sites": {"Pd1": {"Vzz_1e21_V_per_m2": 1.52, "asymmetry": 0.19, "isotope": "105Pd", "quadrupole_coupling_size_MHz": 24.3, "highest_NQR_line_MHz": 7.22}, "Pd2": {"Vzz_1e21_V_per_m2": 0.81, "asymmetry": 0.68, "isotope": "105Pd", "quadrupole_coupling_size_MHz": 12.9, "highest_NQR_line_MHz": 3.61}, "Pd3": {"Vzz_1e21_V_per_m2": -1.66, "asymmetry": 0.26, "isotope": "105Pd", "quadrupole_coupling_size_MHz": 26.5, "highest_NQR_line_MHz": 7.85}, "Pd4": {"Vzz_1e21_V_per_m2": -1.33, "asymmetry": 0.8, "isotope": "105Pd", "quadrupole_coupling_size_MHz": 21.2, "highest_NQR_line_MHz": 5.8}, "Pd5": {"Vzz_1e21_V_per_m2": 0.69, "asymmetry": 0.57, "isotope": "105Pd", "quadrupole_coupling_size_MHz": 11.0, "highest_NQR_line_MHz": 3.12}, "Pd6": {"Vzz_1e21_V_per_m2": 4.77, "asymmetry": 0.39, "isotope": "105Pd", "quadrupole_coupling_size_MHz": 76.1, "highest_NQR_line_MHz": 22.2}, "Pd7": {"Vzz_1e21_V_per_m2": -1.63, "asymmetry": 0.73, "isotope": "105Pd", "quadrupole_coupling_size_MHz": 26.0, "highest_NQR_line_MHz": 7.2}, "Au": {"Vzz_1e21_V_per_m2": 12.0, "asymmetry": 0.29, "Vzz_axis": "along b (towards a neighbouring Sn)", "isotope": "197Au", "quadrupole_coupling_size_MHz": 159, "highest_NQR_line_MHz": 80.4}, "Sn": {"Vzz_1e21_V_per_m2": 5.4, "asymmetry": 0.1}}}, "structure": {"cell": {"a": 9.133, "b": 5.628, "c": 9.584}, "sites": [["Pd", "2a", 0, 0, 0], ["Pd", "2a", 0, 0, 0.4997], ["Pd", "4c", 0.2463, 0, 0.1685], ["Pd", "4c", 0.2491, 0, 0.6689], ["Pd", "4d", 0, 0.2497, 0.7497], ["Pd", "4e", 0.5, 0.2488, 0.0876], ["Pd", "8f", 0.2484, 0.2487, 0.9191], ["Au", "2b", 0.5, 0, 0.3371], ["Sn", "2b", 0.5, 0, 0.8374]], "relaxed_in": "r²SCAN", "starting_structure": "a calculated one from the Alexandria database"}, "ground_state": {"method": "r²SCAN", "program": "our DFT code", "energy_above_hull_meV_per_atom": 40, "magnetic_order": "ferromagnetic", "kind_of_order_is_decided_in_this_method": false}, "notes_on_the_results": {"notes": ["By Löwdin's projections in our DFT code, Au's d orbitals hold 9.69 electrons, and dxy + dx²−y² − (dxz + dyz)/2 − dz² is +0.06, with z along the axis of Vzz. These counts move charge from anions to cations, so they compare only between sites with like neighbours, and to about 0.03 electron. A positive imbalance makes Vzz more positive, but uneven p orbitals, which aren't counted, often outweigh it.", "The gradient at Pd1, Pd2, Pd3, Pd4, Pd5, Pd6 and Pd7 is what is left of large parts that cancel. In our repeats of gradients over 0.3 × 10²¹ V/m² that passed our other checks, our DFT code's and VASP's sizes differed by over a quarter at 3 of 36 sites of Pd.", "The gradient at Au is less sure than the known error says. Those of linear gold(I) were 11 to 38% too small, and those of square-planar gold(III) up to 1.9 mm/s off, most of all where the measured one is near zero.", "At Pd1, Pd2, Pd3, Pd4, Pd5, Pd6, Pd7 and Sn, a coarser mesh of k-points may change the gradient by up to a quarter, or by 0.04 × 10²¹ V/m² where it is small.", "Where the asymmetry is near 1, Vzz's sign and axis say little.", "The remaining notes are on the crystal's structure and ground state.", "The magnetic order is undecided, since the lowest states are too close to rank with confidence. DFT often gives a metal weak moments that the real one lacks, so this one's may not be real."]}, "run_times": {"this_property": ["Our DFT code, r²SCAN single point with electric field gradients (16 atoms, 864 k-points, spin-polarised): 4.4 min on 16 vCPUs (Intel Xeon).", "Our DFT code, r²SCAN single point with electric field gradients on a coarser k-mesh as a check (16 atoms, 360 k-points, spin-polarised): 1.9 min on 16 vCPUs (Intel Xeon).", "Our DFT code, r²SCAN single point (16 atoms, 960 k-points, spin-polarised): 7.5 min on 16 vCPUs (Intel Xeon).", "Together these used 3.7 vCPU-hours."]}}